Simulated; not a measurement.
{"material": "amorphous B₀.₆Nb₀.₄O₁.₉ on InGaSb₂", "family": "amorphous insulators on silicon, germanium and other cubic channels", "design": {"channel": "InGaSb2", "host": "B", "guest": "Nb", "share": 0.4, "nitrogen": 0}, "what": "one cell of amorphous B₀.₆Nb₀.₄O₁.₉", "formula": "Nb16B24O76", "method": "Quenched from the melt with the learned potential PET-MAD, which also gave the vibrations, and relaxed with its cell in r²SCAN (our DFT code). The gap with vibrations is from one snapshot, so its difference from the gap at rest is noisy. A gap is at Γ. It passes over one filled level for every 20 anions, and up to as many empty ones that are spread over fewer than ten atoms. The optical permittivity is from r²SCAN in VASP.", "check_against_measurements": {"summary": "This method failed its check, against internal photoemission from one group on 12 channels and photoemission from seven groups on silicon. Between channels, a change in the insulator's conduction edge over the channel's valence edge was 0.68 eV off (root mean square), where 0.5 was allowed and predicting no change gives 0.70. A change of insulator was 0.69 eV off for electrons, against 0.64, and 0.87 for holes, against 0.92. Without silica, both were about twice as far off as predicting no change. Against internal photoemission, the conduction edges of insulators other than silica lay 0.5 eV too low on silicon, on average, and 0.5 eV too high on germanium. Barriers for holes were 0.7 eV too high on average, and Al₂O₃'s and HfO₂'s on silicon 0.9 to 2.3 eV too high. Nine of the alloy channels weren't compared, SiGe among them. The channel's gap, which the barrier for electrons subtracts, is unchecked, as are the density, the permittivity and the bonds.", "properties": {}}, "caveats": ["By our own rule, a cell is partly crystallised if its cations' strongest Bragg peak is over half a perfect crystal's. Glassy ones have 0.15 to 0.4 of it, and some lie between.", "The hybrid's gaps of these glasses can miss those of real films by about 2 eV either way. Silica's is 9.9 eV against a measured 8.9 (Afanas'ev and Stesmans, 2000)."], "quench_ps": 14.7, "partly_crystallised": false, "density_g_cm3": 2.577, "optical_permittivity_zz": 2.803, "gap_ev": {"r2scan": 3.786, "hse06": 4.859, "dielectric_dependent_pbe0": 6.641, "dielectric_dependent_pbe0_with_vibrations": 6.401}, "cations": {"B": {"anions_around": 3.0, "median_bond_angstrom": 1.369}, "Nb": {"anions_around": 5.188, "median_bond_angstrom": 1.933}}, "largest_force_left_ev_angstrom": 0.054, "structure_from_learned_potential": {"lattice_angstrom": [[12.364, 0.0, 0.0], [0.0, 12.364, 0.0], [0.0, 0.0, 12.364]], "sites_fractional": [["O", 0.4785, 0.4668, 0.546], ["O", 0.3492, 0.5221, 0.6785], ["O", 0.4581, 0.4666, 0.0641], ["O", 0.1451, 0.5569, 0.2836], ["B", 0.8877, 0.6856, 0.6119], ["O", 0.5584, 0.3176, 0.4456], ["O", 0.5841, 0.1441, 0.0302], ["B", 0.4664, 0.1002, 0.5916], ["Nb", 0.3137, 0.3834, 0.742], ["B", 0.3918, 0.9318, 0.5428], ["O", 0.1486, 0.5023, 0.933], ["B", 0.7616, 0.0416, 0.7161], ["Nb", 0.8681, 0.7495, 0.2542], ["O", 0.1242, 0.8916, 0.0877], ["B", 0.1506, 0.9984, 0.0774], ["O", 0.9746, 0.628, 0.5672], ["B", 0.1072, 0.434, 0.8551], ["Nb", 0.0557, 0.7721, 0.0273], ["B", 0.0726, 0.0989, 0.9172], ["B", 0.0687, 0.586, 0.6198], ["O", 0.6112, 0.6136, 0.4528], ["O", 0.6169, 0.823, 0.6019], ["O", 0.7516, 0.1883, 0.9125], ["O", 0.9314, 0.7818, 0.1247], ["Nb", 0.0424, 0.7588, 0.776], ["Nb", 0.9757, 0.4972, 0.9983], ["O", 0.4517, 0.9945, 0.6139], ["O", 0.1536, 0.1559, 0.8675], ["O", 0.3619, 0.4645, 0.895], ["O", 0.4856, 0.3575, 0.7304], ["O", 0.4912, 0.6404, 0.6273], ["B", 0.4375, 0.5457, 0.617], ["O", 0.9236, 0.1361, 0.2836], ["O", 0.7954, 0.6913, 0.5541], ["O", 0.0458, 0.481, 0.1362], ["O", 0.6591, 0.3054, 0.7899], ["Nb", 0.1706, 0.8765, 0.4629], ["Nb", 0.7339, 0.0987, 0.0392], ["O", 0.4304, 0.0422, 0.0804], ["O", 0.1645, 0.4038, 0.7671], ["O", 0.5282, 0.1686, 0.6542], ["O", 0.4404, 0.8887, 0.453], ["O", 0.7416, 0.4428, 0.4429], ["O", 0.7425, 0.1505, 0.7236], ["O", 0.1116, 0.66, 0.1245], ["B", 0.5145, 0.0627, 0.0105], ["O", 0.0036, 0.4005, 0.8782], ["O", 0.5215, 0.8219, 0.839], ["O", 0.6607, 0.469, 0.2622], ["O", 0.8313, 0.5975, 0.2516], ["O", 0.9654, 0.634, 0.9558], ["O", 0.9807, 0.7086, 0.3502], ["Nb", 0.6408, 0.6763, 0.5881], ["B", 0.4925, 0.7143, 0.8477], ["O", 0.0823, 0.0651, 0.0225], ["O", 0.5356, 0.3789, 0.9155], ["Nb", 0.0748, 0.5995, 0.4128], ["O", 0.6616, 0.5448, 0.0635], ["O", 0.9575, 0.4926, 0.3872], ["O", 0.7078, 0.9851, 0.6389], ["O", 0.9026, 0.7306, 0.711], ["B", 0.738, 0.5151, 0.9932], ["B", 0.5598, 0.3449, 0.8127], ["O", 0.9945, 0.84, 0.9039], ["B", 0.3276, 0.0761, 0.0619], ["O", 0.2472, 0.0287, 0.1195], ["O", 0.5333, 0.9947, 0.923], ["O", 0.5301, 0.6861, 0.1819], ["O", 0.3865, 0.6874, 0.8467], ["O", 0.8296, 0.9895, 0.7857], ["O", 0.3242, 0.3187, 0.6058], ["O", 0.6229, 0.9557, 0.4664], ["O", 0.8357, 0.0676, 0.4857], ["O", 0.0924, 0.6136, 0.7221], ["B", 0.8618, 0.2127, 0.2343], ["B", 0.5259, 0.8838, 0.9298], ["B", 0.7183, 0.2139, 0.81], ["Nb", 0.5459, 0.5419, 0.1676], ["O", 0.3177, 0.6347, 0.0556], ["O", 0.7204, 0.7711, 0.1991], ["B", 0.2571, 0.1854, 0.8941], ["Nb", 0.5984, 0.8454, 0.1667], ["O", 0.2861, 0.9153, 0.5607], ["B", 0.8872, 0.025, 0.8741], ["O", 0.1256, 0.5283, 0.545], ["B", 0.6623, 0.5949, 0.8233], ["O", 0.4724, 0.4975, 0.3033], ["O", 0.8582, 0.3188, 0.2635], ["O", 0.7983, 0.1809, 0.1472], ["B", 0.1043, 0.566, 0.1805], ["Nb", 0.277, 0.6137, 0.9266], ["O", 0.0408, 0.9658, 0.4603], ["B", 0.5375, 0.9147, 0.4082], ["O", 0.4186, 0.1549, 0.5064], ["O", 0.5685, 0.6353, 0.8655], ["O", 0.7352, 0.54, 0.8856], ["O", 0.6739, 0.9712, 0.1158], ["O", 0.3116, 0.1529, 0.9845], ["O", 0.3109, 0.2521, 0.8262], ["O", 0.5269, 0.8345, 0.0288], ["Nb", 0.9161, 0.0164, 0.3868], ["O", 0.2197, 0.9046, 0.3375], ["O", 0.1575, 0.723, 0.4606], ["O", 0.5472, 0.8986, 0.2988], ["B", 0.4509, 0.4366, 0.9578], ["Nb", 0.5805, 0.4665, 0.4051], ["B", 0.649, 0.9261, 0.571], ["O", 0.9829, 0.0777, 0.8573], ["O", 0.8441, 0.0101, 0.9761], ["O", 0.8306, 0.4616, 0.0287], ["Nb", 0.4728, 0.2896, 0.5704], ["O", 0.6853, 0.6015, 0.7161], ["O", 0.1586, 0.7216, 0.9069], ["O", 0.1002, 0.8452, 0.6832], ["O", 0.8526, 0.8877, 0.3278], ["Nb", 0.826, 0.4589, 0.3225]]}, "structure_after_r2scan": {"lattice_angstrom": [[12.718, -0.315, -0.37], [-0.315, 12.268, 0.231], [-0.37, 0.231, 12.252]], "sites_fractional": [["O", 0.4806, 0.4765, 0.5595], ["O", 0.3599, 0.5323, 0.6843], ["O", 0.4533, 0.4555, 0.0767], ["O", 0.1398, 0.5447, 0.3041], ["B", 0.8962, 0.6939, 0.6178], ["O", 0.549, 0.3252, 0.4701], ["O", 0.5924, 0.1394, 0.9977], ["B", 0.4569, 0.1055, 0.5903], ["Nb", 0.3062, 0.3941, 0.7467], ["B", 0.4083, 0.9355, 0.5081], ["O", 0.1517, 0.4978, 0.9486], ["B", 0.7406, 0.0783, 0.7071], ["Nb", 0.8687, 0.7374, 0.2494], ["O", 0.137, 0.9005, 0.0917], ["B", 0.155, 0.0067, 0.0562], ["O", 0.9719, 0.6293, 0.5762], ["B", 0.1081, 0.4376, 0.8635], ["Nb", 0.0692, 0.7721, 0.0417], ["B", 0.0576, 0.0957, 0.8933], ["B", 0.0641, 0.5918, 0.634], ["O", 0.6171, 0.6219, 0.47], ["O", 0.6436, 0.8504, 0.599], ["O", 0.7627, 0.2116, 0.917], ["O", 0.9486, 0.7711, 0.131], ["Nb", 0.06, 0.7691, 0.789], ["Nb", 0.9752, 0.4879, 0.0031], ["O", 0.4675, 0.9968, 0.5836], ["O", 0.1339, 0.1525, 0.8377], ["O", 0.3563, 0.459, 0.9037], ["O", 0.4716, 0.3582, 0.7441], ["O", 0.5062, 0.6517, 0.6368], ["B", 0.4475, 0.5566, 0.6263], ["O", 0.8812, 0.1233, 0.3267], ["O", 0.7995, 0.6967, 0.5657], ["O", 0.0473, 0.4787, 0.1437], ["O", 0.6451, 0.3221, 0.8075], ["Nb", 0.1847, 0.8677, 0.4274], ["Nb", 0.7372, 0.105, 0.0359], ["O", 0.4302, 0.0536, 0.0373], ["O", 0.1652, 0.4172, 0.7767], ["O", 0.5072, 0.1707, 0.6681], ["O", 0.4565, 0.8889, 0.4254], ["O", 0.738, 0.448, 0.4689], ["O", 0.7307, 0.1871, 0.7249], ["O", 0.1247, 0.6589, 0.1431], ["B", 0.5169, 0.0604, 0.976], ["O", 0.005, 0.4033, 0.8781], ["O", 0.5252, 0.808, 0.8272], ["O", 0.6533, 0.4562, 0.2833], ["O", 0.8164, 0.5907, 0.2653], ["O", 0.9775, 0.6276, 0.9662], ["O", 0.9818, 0.6967, 0.3495], ["Nb", 0.652, 0.6998, 0.6003], ["B", 0.4902, 0.7012, 0.8502], ["O", 0.075, 0.0573, 0.9993], ["O", 0.5215, 0.3699, 0.9322], ["Nb", 0.0694, 0.5912, 0.4235], ["O", 0.6633, 0.5178, 0.0774], ["O", 0.949, 0.484, 0.3999], ["O", 0.692, 0.0421, 0.6124], ["O", 0.925, 0.7487, 0.7089], ["B", 0.7395, 0.5079, 0.008], ["B", 0.5463, 0.3468, 0.8291], ["O", 0.0073, 0.8389, 0.9142], ["B", 0.3274, 0.0599, 0.004], ["O", 0.2532, 0.0529, 0.0803], ["O", 0.5316, 0.9874, 0.8958], ["O", 0.5503, 0.6755, 0.1744], ["O", 0.386, 0.6802, 0.8624], ["O", 0.7923, 0.0123, 0.7819], ["O", 0.3133, 0.3345, 0.6075], ["O", 0.6337, 0.9681, 0.4436], ["O", 0.8753, 0.9804, 0.5304], ["O", 0.0957, 0.6235, 0.7346], ["B", 0.8355, 0.2025, 0.2626], ["B", 0.5271, 0.877, 0.9115], ["B", 0.7138, 0.2391, 0.8181], ["Nb", 0.5517, 0.5285, 0.1755], ["O", 0.3216, 0.622, 0.0742], ["O", 0.7386, 0.7695, 0.1564], ["B", 0.2415, 0.1588, 0.85], ["Nb", 0.6128, 0.8341, 0.1496], ["O", 0.3032, 0.9213, 0.517], ["B", 0.8652, 0.0376, 0.8657], ["O", 0.1146, 0.5285, 0.5658], ["B", 0.6603, 0.6073, 0.8412], ["O", 0.478, 0.5044, 0.3139], ["O", 0.8288, 0.3069, 0.2956], ["O", 0.7951, 0.1782, 0.1583], ["B", 0.1072, 0.5614, 0.1954], ["Nb", 0.2761, 0.6102, 0.9431], ["O", 0.0613, 0.9571, 0.4127], ["B", 0.5537, 0.9128, 0.3862], ["O", 0.3984, 0.167, 0.5141], ["O", 0.5601, 0.6198, 0.8729], ["O", 0.7329, 0.5504, 0.9029], ["O", 0.6755, 0.9742, 0.1046], ["O", 0.2975, 0.0734, 0.8954], ["O", 0.2955, 0.2505, 0.8173], ["O", 0.528, 0.8318, 0.0163], ["Nb", 0.9168, 0.9864, 0.4006], ["O", 0.2293, 0.8675, 0.2998], ["O", 0.1573, 0.7194, 0.4662], ["O", 0.5705, 0.8793, 0.2839], ["B", 0.4428, 0.4284, 0.9692], ["Nb", 0.5809, 0.4746, 0.4258], ["B", 0.6571, 0.9556, 0.5547], ["O", 0.9615, 0.0813, 0.8395], ["O", 0.8375, 0.0199, 0.9722], ["O", 0.8329, 0.4576, 0.0379], ["Nb", 0.4554, 0.2984, 0.5851], ["O", 0.6919, 0.6465, 0.7426], ["O", 0.1683, 0.7236, 0.9267], ["O", 0.1278, 0.8644, 0.712], ["O", 0.8474, 0.8646, 0.3292], ["Nb", 0.8119, 0.4501, 0.3457]]}, "run_times": ["r²SCAN and HSE06 on the channel's crystal in our DFT code (8 atoms): 296 s on 16 vCPUs (Intel Xeon).", "melt, quench and vibrations of the glass with PET-MAD, 6 runs (116 atoms): 2,376 to 4,167 s each on 4 vCPUs (AMD EPYC).", "r²SCAN relaxation of the glass in our DFT code, 6 runs (116 atoms): 283 to 1,138 s each on 16 vCPUs (AMD EPYC, Intel Xeon).", "levels of the glass in our DFT code, once with HSE06 and twice with dielectric-dependent PBE0, 6 runs (116 atoms): 295 to 1,042 s each on 16 vCPUs (AMD EPYC, Intel Xeon).", "melt and quench of the insulator on the channel with PET-MAD, 10 runs (280 atoms): 1,260 to 12,471 s each on 16 vCPUs (AMD EPYC).", "r²SCAN relaxation of the stack in our DFT code, 10 runs (280 atoms): 520 to 901 s each on 16 vCPUs (AMD EPYC, Intel Xeon)."]}